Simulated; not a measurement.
{"fragment": "TiBr", "formula": "TiBr", "face": "C54-TiSi₂(111)", "about": "Part of a network of reactions for the thermal atomic layer deposition of TiSi2 on itself. The slab was cut from the crystal at rev-vdW-DF2's lattice (a = 4.805, b = 8.267, c = 8.541 Å), and is 6.9 Å thick, with its lowest 42% of atoms held and Si outermost. In rev-vdW-DF2 it had the lowest surface energy of 26 endings of 9 low-index faces that aren't polar, each in its smallest cell, at chemical potentials midway between those of the film's equilibria with its two neighbouring solids. In rev-vdW-DF2's tests of this slab with Cl, CO and an adatom, a finer k-mesh than the energies' moved an energy of adsorption by up to 0.01 eV (1.1%), a wider cell (where the site was the same) by 0.006 eV (0.5%), and more held layers by 0.04 eV (3.5%), where the percentages are of those energies' mean size. The film is taken to be this form of the crystal, though it may grow in another, or be amorphous.", "method": "Plane-wave PAW DFT. rev-vdW-DF2 made the structures and vibrations, from starts that learned potentials proposed, and r²SCAN+rVV10, optB88-vdW and RPBE are single points on those structures. optB88-vdW is close kin to rev-vdW-DF2, so their agreement shows little, and RPBE has no dispersion, so it binds large fragments too weakly. A star marks what is adsorbed. Each fragment is alone in its cell on a clean face, where a film that grows is crowded and rough. Energies are electronic, with no zero-point energy unless they say so. The slab is Ti24Si48, with its lowest 30 atoms held, in a cell of 1.36 nm² by 22.5 Å, with a dipole correction. Its k-mesh is 2×2 shifted for structures and 3×3 for energies, which are extrapolated from a Gaussian smearing of 0.2 eV. Each energy had a search for lower electronic states. rev-vdW-DF2's also tested for a magnet, and the other methods have spin only where it found one. Free molecules and solids were relaxed in rev-vdW-DF2 too, in cells and meshes of their own, and each method has one cutoff for them and the slab. Atoms count as bonded within 1.22 times the sum of their covalent radii plus 0.1 Å, and hollows of different stacking aren't told apart. Wavenumbers are with the slab held still, so by the reduced mass the stretch of a bond to one of its atoms is too low, by up to about half where that atom is much the lighter.", "search": "The learned potential PET-MAD relaxed 40 starts, which were made by docking it at random sites. It then tried 16 changes to the lowest. Another learned potential relaxed 48 more starts. DFT relaxed 2 of the proposed structures.", "known_errors": ["Against 9 binding energies of H, O and small molecules on Ru, Rh and Ir, derived from measurements, the mean absolute error was 0.33 eV (29% of the mean size) in rev-vdW-DF2, 0.49 (43%) in r²SCAN+rVV10, 0.33 (29%) in optB88-vdW and 0.29 (25%) in RPBE. In rev-vdW-DF2, all of them were too strong. RPBE's error is mostly that of NH₃ and two alkanes, which it binds too weakly or not at all. In rev-vdW-DF2, 7 differences between them of over 0.2 eV (0.61 on average) were 25% off, and 100% had the right sign. So rev-vdW-DF2 missed our pass mark (0.2 eV and 25%, with differences under 50% off and 85% right in sign). Trends between faces are barely tested. No measured case had a halogen, a precursor or a large ligand, or was on Mo or a compound.", "In all 26 whole reactions that were checked against tabulated enthalpies (of metal halides, carbonyls and RuO₄), all four methods put the way from the gaseous precursor to the film too far uphill, by a mean 1.6 to 1.9 eV a molecule (47% to 57% of the mean size). Their spread doesn't show this error, and how it's shared among the steps is unknown.", "A random 75 early fragments were searched again, about three times as hard and from another seed. In rev-vdW-DF2 that found a state over 0.1 eV lower (3% of a mean formation energy) in 6 of them, by at most 0.8 eV. The larger ones among them had had about 50 to 65 starts on PET-MAD, where later ones have 112."], "formation_energy_eV": {"reaction": "Ti(solid) + HBr(g) → TiBr* + 0.5 H2(g)", "rev-vdW-DF2": -2.45, "r²SCAN+rVV10": -2.6, "optB88-vdW": -2.53, "RPBE": -2.24, "range": "0.36 eV, 15% of their mean size (0.15 eV without RPBE)", "signs": "agree"}, "in_rev-vdW-DF2": {"bonded": "Ti to 4 Si and 2 Ti", "bonds_to_the_slab_Å": {"Ti1–Si(s)": [2.57, 2.59, 2.69, 2.73], "Ti1–Ti(s)": [2.7, 3.38]}, "own_bonds_Å": {"Ti1–Br2": 2.37}, "bader_charge_e": 0.69, "bader_charges_e": {"Ti1": 1.23, "Br2": -0.54}, "work_function_eV": {"clean": 4.68, "with_it": 5.03}, "d_band_centre_of_the_bonded_atoms_when_clean_eV": 1.08, "largest_move_of_a_slab_atom_Å": 0.19, "wavenumbers_cm-1": "24 30 113 171 195 347", "structure_Å": "Ti1 0.00 0.00 0.74; Br2 0.12 -0.01 3.11; Ti(s) -0.12 0.05 -1.96; Ti(s) 2.82 -0.64 -1.01; Si(s) 1.63 1.61 -0.48; Si(s) -1.13 -2.13 -0.53; Si(s) -1.94 1.54 0.05; Si(s) 1.20 -2.31 0.04"}, "run_times": ["a search for a fragment's poses with the learned potential PET-MAD (74 atoms): 185 s on 16 vCPUs (AMD EPYC).", "relaxations with a learned potential, and not DFT (74 atoms): 8 s on one shared H100.", "rev-vdW-DF2 relaxation of a slab, 3 runs (72 to 74 atoms): 25 to 144 s each on 16 vCPUs (AMD EPYC).", "rev-vdW-DF2 single point on a slab, with a search for lower electronic states, 3 runs (72 to 74 atoms): 15 to 282 s each on 16 vCPUs (AMD EPYC).", "r²SCAN+rVV10 single point on a slab, with a search for lower electronic states, 2 runs (72 to 74 atoms): 68 to 126 s each on 16 vCPUs (AMD EPYC).", "optB88-vdW single point on a slab, with a search for lower electronic states, 2 runs (72 to 74 atoms): 23 to 53 s each on 16 vCPUs (AMD EPYC).", "RPBE single point on a slab, with a search for lower electronic states, 2 runs (72 to 74 atoms): 31 to 36 s each on 16 vCPUs (AMD EPYC).", "rev-vdW-DF2 force constants of an adsorbate by finite differences in the DFT code (74 atoms): 165 s on 16 vCPUs (AMD EPYC)."]}